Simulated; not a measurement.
{"formula": "Ba2IrPd3Sb4", "space_group": "P-4m2", "property": "relaxed structure and formation energy", "method": {"name": "r²SCAN", "program": "dft", "known_error": "On compounds other than oxides and halides in our tests, it missed measured formation enthalpies by 0.06 eV per atom and volumes by 1.6% on average. Its competing phases and elements may have used any of our builds. Put on one zero, their energies agreed within 0.13 meV per atom in nine of ten, but about one magnetic run in fifty ended in another state."}, "notes": ["A learned potential took the relaxation's first steps, and DFT finished it. No distortion of lower symmetry was looked for, except any that an order of spins or orbitals brings, so the crystal may be unstable against one.", "The values with spin–orbit coupling rest on a further run, with no atom moved. All the others leave it out.", "The hull is built from a list of measured and predicted phases of these elements, in the same method. Most of those were relaxed by a learned potential and then loosely by DFT, which in a few left the potential's cell as it was.", "In our tests the cohesive energies of 22 transition metals missed by 0.4 eV per atom on average, and a compound carries its elements' errors in proportion.", "The states at the Fermi level are averaged over about 0.1 eV.", "A label such as Pd1 counts that element's sites, in the structure's order.", "Our list of phases has no other structure of this formula, so none was compared."], "values": {"formation_energy_eV_per_atom": -0.768, "energy_above_hull_meV_per_atom": 42, "cohesive_energy_eV_per_atom": 4.14, "band_gap_eV": 0.0, "states_at_fermi_level_per_eV_per_atom": 0.57, "unenhanced_sommerfeld_coefficient_mJ_per_K2_per_mol_of_atoms": 1.35, "density_g_per_cm3": 8.7, "volume_Å3_per_atom": 24.3, "magnetic_order": "none", "formation_energy_with_spin_orbit_eV_per_atom": -0.762, "band_gap_with_spin_orbit_eV": 0.0, "states_at_fermi_level_with_spin_orbit_per_eV_per_atom": 0.59, "dimensions_of_bonding": 3, "is_polar": false, "nearest_neighbours_Å": {"Ir–Sb": 2.69, "Pd–Sb": 2.69, "Ba–Ir": 3.56}, "neighbours": {"Ba": "2 Ir at 3.56 Å, 6 Pd (2 at 3.56 and 4 at 3.63 Å) and 9 Sb (4 at 3.62, 4 at 3.64 and 1 at 3.92 Å)", "Ir": "4 Sb at 2.69 Å, 4 Pd at 3.36 Å and 4 Ba at 3.56 Å", "Pd1": "4 Sb at 2.69 Å, 4 Ir at 3.36 Å and 4 Ba at 3.56 Å", "Pd2": "5 Sb (4 at 2.74 and 1 at 2.76 Å) and 4 Ba at 3.63 Å", "Sb1 and Sb2": "4 Pd at 2.74 Å, 4 Sb at 3.36 Å and 4 Ba at 3.62 Å", "Sb3": "2 Ir at 2.69 Å, 3 Pd (2 at 2.69 and 1 at 2.76 Å) and 5 Ba (4 at 3.64 and 1 at 3.92 Å)"}, "lowest_mixture_of_other_formulas": [{"formula": "Ba3Pd4Sb4", "space_group": "C2/m", "share_of_atoms": 0.55, "formation_energy_eV_per_atom": -0.961, "structure_is_from": "Alexandria"}, {"formula": "BaPd2Sb2", "space_group": "P4/nmm", "share_of_atoms": 0.25, "formation_energy_eV_per_atom": -0.866, "structure_is_from": "the Materials Project"}, {"formula": "IrSb2", "space_group": "P2_1/c", "share_of_atoms": 0.15, "formation_energy_eV_per_atom": -0.434, "structure_is_from": "the Materials Project"}, {"formula": "Ir", "share_of_atoms": 0.05}], "energy_above_that_mixture_meV_per_atom": 42}, "structure": {"cell": {"a": 4.751, "c": 10.766}, "sites": [["Ba", "2g", 0, 0.5, 0.2468], ["Ir", "1a", 0, 0, 0], ["Pd", "1b", 0.5, 0.5, 0], ["Pd", "2g", 0, 0.5, 0.6264], ["Sb", "1c", 0.5, 0.5, 0.5], ["Sb", "1d", 0, 0, 0.5], ["Sb", "2g", 0, 0.5, 0.8824]], "relaxed_in": "r²SCAN", "before_relaxation": {"source": "a calculated one from the Alexandria database", "space_group": "P-4m2", "cell": {"a": 4.762, "c": 10.913}, "sites": [["Ba", "2g", 0, 0.5, 0.2458], ["Ir", "1a", 0, 0, 0], ["Pd", "1b", 0.5, 0.5, 0], ["Pd", "2g", 0, 0.5, 0.6276], ["Sb", "1c", 0.5, 0.5, 0.5], ["Sb", "1d", 0, 0, 0.5], ["Sb", "2g", 0, 0.5, 0.8808]]}}, "notes_on_the_results": {"notes": ["The formation energy is relative to bcc Ba, fcc Ir, fcc Pd (ferromagnetic in r²SCAN, unlike the real metal; the moments lower that metal by about 10 meV per Pd atom) and rhombohedral Sb.", "No lower state came from starting with parallel or opposed spins."]}, "run_times": {"relaxation_and_ground_state": ["The learned potential PET-MAD, first guess at the structure, which DFT may not use (10 atoms): 9 s on 4 vCPUs (AMD EPYC).", "r²SCAN single point, 8 runs: from 8 s (10 atoms, 128 k-points, light settings) to 52 s (20 atoms, 64 k-points, spin-polarised, light settings) on 4 vCPUs (AMD EPYC), summing to 3.5 min.", "r²SCAN single point (20 atoms, 64 k-points, spin-polarised, light settings): 20 s on 16 vCPUs (AMD EPYC).", "r²SCAN relaxation (10 atoms, 192 k-points, 5 steps): 10 s on 16 vCPUs (AMD EPYC).", "r²SCAN single point with band energies (10 atoms, 192 k-points, bands at 93 k-points): 11 s on 16 vCPUs (AMD EPYC).", "r²SCAN single point with density of states (10 atoms, 72 k-points, 576-point k-mesh for the density of states): 24 s on 4 vCPUs (AMD EPYC).", "r²SCAN+SOC single point with density of states (10 atoms, 72 k-points, 576-point k-mesh for the density of states): 23 s on 16 vCPUs (AMD EPYC).", "Together these used 33 vCPU-minutes."]}}